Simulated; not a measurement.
{"formula": "Y2CoNiGa4", "space_group": "Amm2", "property": "relaxed structure and formation energy", "method": {"name": "r²SCAN", "program": "dft", "known_error": "On magnetic metals in our tests, it missed measured formation enthalpies by 0.08 eV per atom and volumes by 2% on average. Its competing phases and elements may have used any of our builds. Put on one zero, their energies agreed within 0.13 meV per atom in nine of ten, but about one magnetic run in fifty ended in another state."}, "notes": ["A learned potential took the relaxation's first steps, and DFT finished it. No distortion of lower symmetry was looked for, except any that an order of spins or orbitals brings, so the crystal may be unstable against one.", "The hull is built from a list of measured and predicted phases of these elements, in the same method. Most of those were relaxed by a learned potential and then loosely by DFT, which in a few left the potential's cell as it was.", "In our tests the cohesive energies of 22 transition metals missed by 0.4 eV per atom on average, and a compound carries its elements' errors in proportion.", "The states at the Fermi level are averaged over about 0.1 eV.", "A label such as Y1 counts that element's sites, in the structure's order.", "Our list of phases has no other structure of this formula, so none was compared.", "r²SCAN puts the magnetic metals Cr, Fe and Co too low in energy beside many of their compounds, so one that has been made can seem unstable, most of all where that element is among its competing phases. In our tests, the formation energies of CoSb, Co₂P, Zr₂Co, HfCo₂, FeGe, FeSi and Cr₃Si lay about 0.1 to 0.2 eV per atom above measured ones, but those of Pt's alloys with Cr or Fe (CrPt₃, FePt, FePt₃ and Fe₃Pt) lay about as far below."], "caution": "Some of these results are doubtful; see the notes after them.", "values": {"formation_energy_eV_per_atom": -0.601, "energy_above_hull_meV_per_atom": 43, "cohesive_energy_eV_per_atom": 4.22, "band_gap_eV": 0.0, "states_at_fermi_level_per_eV_per_atom": 0.53, "unenhanced_sommerfeld_coefficient_mJ_per_K2_per_mol_of_atoms": 1.25, "density_g_per_cm3": 6.94, "volume_Å3_per_atom": 17.18, "magnetic_order": "antiferromagnetic", "kind_of_order_is_decided_in_this_method": true, "net_moment_μB_per_formula_unit": 0.0, "dimensions_of_bonding": 3, "is_polar": true, "nearest_neighbours_Å": {"Co–Ga": 2.45, "Ni–Ga": 2.46, "Y–Ni": 2.87, "Y–Co": 2.88}, "neighbours": {"Y1": "3 Co (1 at 2.88 and 2 at 3.01 Å), 10 Ga (4 at 2.99, 2 at 3.16 and 4 at 3.28 Å) and 2 Y at 3.60 Å", "Y2": "3 Ni (1 at 2.87 and 2 at 3.02 Å), 10 Ga (4 at 2.99, 2 at 3.15 and 4 at 3.28 Å) and 2 Y at 3.60 Å", "Co": "6 Ga (2 at 2.45 and 4 at 2.48 Å) and 3 Y (1 at 2.88 and 2 at 3.01 Å)", "Ni": "6 Ga (2 at 2.46 and 4 at 2.48 Å) and 3 Y (1 at 2.87 and 2 at 3.02 Å)", "Ga1": "1 Ni at 2.46 Å, 2 Co at 2.48 Å, 4 Ga (1 at 2.59, 2 at 2.94 and 1 at 3.19 Å) and 5 Y (2 at 2.99, 1 at 3.16 and 2 at 3.28 Å)", "Ga2": "1 Co at 2.45 Å, 2 Ni at 2.48 Å, 4 Ga (1 at 2.59, 2 at 2.94 and 1 at 3.19 Å) and 5 Y (2 at 2.99, 1 at 3.15 and 2 at 3.28 Å)"}, "shortest_distances_of_other_pairs_Å": {"Co–Ni": 3.96}, "lowest_mixture_of_other_formulas": [{"formula": "YNiGa2", "space_group": "Cmmm", "share_of_atoms": 0.5, "formation_energy_eV_per_atom": -0.708, "structure_is_by_analogy": true}, {"formula": "YGa2", "space_group": "P6/mmm", "share_of_atoms": 0.375, "formation_energy_eV_per_atom": -0.773, "structure_is_from": "the Materials Project"}, {"formula": "Co", "share_of_atoms": 0.125}], "energy_above_that_mixture_meV_per_atom": 43}, "structure": {"cell": {"a": 6.664, "b": 4.031, "c": 10.233}, "sites": [["Y", "2a", 0, 0, 0], ["Y", "2b", 0.5, 0, 0.1339], ["Co", "2a", 0, 0, 0.2811], ["Ni", "2b", 0.5, 0, 0.8532], ["Ga", "4c", 0.1944, 0, 0.7183], ["Ga", "4c", 0.3054, 0, 0.4148]], "relaxed_in": "r²SCAN", "before_relaxation": {"source": "a calculated one from the Open Quantum Materials Database", "space_group": "Amm2", "cell": {"a": 6.781, "b": 4.045, "c": 10.215}, "sites": [["Y", "2a", 0, 0, 0], ["Y", "2b", 0.5, 0, 0.1314], ["Co", "2a", 0, 0, 0.28], ["Ni", "2b", 0.5, 0, 0.8494], ["Ga", "4c", 0.1948, 0, 0.7152], ["Ga", "4c", 0.3043, 0, 0.4151]]}}, "notes_on_the_results": {"notes": ["The formation energy is relative to hcp Y (ferromagnetic in r²SCAN, unlike the real metal; the moments lower that metal by about 40 meV per Y atom), ferromagnetic fcc Co (lower in r²SCAN than its usual form), ferromagnetic fcc Ni and α-Ga.", "The YNiGa₂ in the mixture lies 14 meV per atom below a measured form, which is in space group Cmcm (COD 1523101).", "Only some starts reach its moments, and DFT often gives such a metal moments that the real one lacks, so this one's may not be real."]}, "run_times": {"relaxation_and_ground_state": ["The learned potential PET-OMat, first guess at the structure, which DFT may not use (8 atoms): 9 s on 4 vCPUs (AMD EPYC).", "r²SCAN single point, 11 runs (8 atoms): from 11 s (240 k-points, light settings) to 30 s (768 k-points) on 4 vCPUs (AMD EPYC), summing to 3.8 min.", "r²SCAN single point, 6 runs (16 atoms, spin-polarised): from 24 s (120 k-points, light settings) to 88 s (384 k-points) on 16 vCPUs (AMD EPYC), summing to 4.2 min.", "r²SCAN relaxation, 5 runs (spin-polarised): from 29 s (8 atoms, 300 k-points, 5 steps) to 1.9 min (16 atoms, 175 k-points, 6 steps) on 16 vCPUs (AMD EPYC), summing to 4.0 min.", "r²SCAN single point with band energies (16 atoms, 384 k-points, bands at 222 k-points, spin-polarised): 2.5 min on 16 vCPUs (AMD EPYC).", "Together these used 3.1 vCPU-hours."]}}